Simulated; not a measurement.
{"formula": "MoO3", "space_group": "P2_1/c", "property": "core-level binding energy in X-ray photoemission", "of": {"line": "Mo 3d5/2"}, "method": {"name": "HSE06 without the valence electrons' spin–orbit coupling, with a core electron taken out of one atom in a supercell of 64 atoms, and the valence electrons relaxed (ΔSCF)", "program": "dft", "known_error": "In our tests without moments, this calculation in HSE06 put 15 measured lines of elements past Ti too low by 0.4 to 2.8 eV, so only differences between one element's crystals should be set against measurements."}, "notes": ["The hole leaves the supercell charged. The DFT code adds 0.41 eV for its periodic images, with the electrons' permittivity of 4.5 to 6.9 that it gives in r²SCAN.", "Counted from the valence band's top, an energy tells as much of that top as of the atom's charge, and a spectrum that is counted from the Fermi level would lie higher.", "The sites of Mo are numbered as the structure lists them, and a value without a site is the mean over its atoms.", "The energies are the calculation's own, with no measured line to set their scale. In the supercell, the DFT code's search for a lower state of the electrons was off. Satellites, vibrations and surfaces are left out.", "The remaining notes are on the crystal's structure and ground state.", "The gap in r²SCAN is typically 20 to 30% too narrow, by our tests."], "structure": {"cell": {"a": 7.192, "b": 7.62, "c": 10.526, "beta": 131.97}, "sites": [["Mo", "4e", 0.0389, 0.0436, 0.2871], ["Mo", "4e", 0.4589, 0.5349, 0.7083], ["O", "4e", 0.0221, 0.239, 0.7294], ["O", "4e", 0.2073, 0.0139, 0.9976], ["O", "4e", 0.2136, 0.0538, 0.5039], ["O", "4e", 0.284, 0.5351, 0.2835], ["O", "4e", 0.2864, 0.5357, 0.7883], ["O", "4e", 0.4894, 0.739, 0.2071]], "relaxed_in": "r²SCAN", "starting_structure": "a calculated one from the Materials Project"}, "values": {"binding_energy_from_the_valence_band_top_eV": 228.85, "binding_energy_from_the_valence_band_top_by_site_eV": {"Mo1": 228.84, "Mo2": 228.85}, "counted_from": "the valence band's top"}, "ground_state": {"method": "r²SCAN", "program": "dft", "energy_above_hull_meV_per_atom": 0, "magnetic_order": "none"}, "notes_on_the_results": {"notes": ["The same calculation in plain r²SCAN gives a mean of 230.55 eV. Part of that difference is the core's own, and alike in all of the element's crystals."]}, "run_times": {"this_property": ["HSE06 single point (32 atoms, 16 k-points): 30 s on 16 vCPUs (AMD EPYC).", "r²SCAN DFPT permittivity and Born charges with their ground state (32 atoms, 48 k-points, 48-point k-mesh for the density and further k-points of its own for the field's response): 76 s on 16 vCPUs (AMD EPYC).", "pydefect, image-charge correction: 2 s on 4 vCPUs (AMD EPYC).", "HSE06 ΔSCF core-level binding energy from a ground state and a spin-polarised core-hole run, 2 runs (64 atoms, 2×2×2 k-mesh): 18 to 21 min each on 32 vCPUs (AMD EPYC).", "r²SCAN single point (32 atoms, 16 k-points): 13 s on 4 vCPUs (AMD EPYC).", "r²SCAN ΔSCF core-level binding energy from a ground state and a spin-polarised core-hole run, 2 runs (64 atoms, 2×2×2 k-mesh): 67 to 92 s each on 16 vCPUs.", "Together these used 22 vCPU-hours."]}}